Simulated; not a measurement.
{"reaction": "Ru(C2Me2)(CO)4 → Ru(CO)4 + butyne", "what": "Loss of C2Me2 from (2-butyne)tetracarbonylruthenium as a neutral molecule, in the gas", "ligands": {"C2Me2": "2-butyne", "CO": "carbonyl"}, "about": "Each species is calculated as one uncharged molecule in vacuum, in its lowest form found, whatever its form in a real solid, liquid or vapour. Molecules are chosen to fill series, and some have never been made.", "series": ["Loss of L from Ru(CO)4L as a neutral molecule, in the gas"], "method": {"program": "The DFT code, in Gaussian basis sets, with all electrons and scalar relativity (X2C).", "structures": "Shapes, conformers and spins were searched with the learned potential OrbMol-v2. The lowest few of each spin were then relaxed in PBE0-D3(BJ), which also gave the harmonic vibrations. That used x2c-TZVPPall on C and H, and the energies' basis on other atoms.", "energies": "Single points on those structures, each with a search for lower electronic states, in x2c-TZVPPall (quadruple zeta from K on) with added diffuse functions, and with no counterpoise correction. Open shells are unrestricted, and so is a singlet where that lowers it. Each species has the spin that is lowest in ωB97M-V, which is the main method. ωB97M(2) is a double hybrid. Its second-order term can fail badly for a partly filled d shell, above all in the first row.", "CCSD(T)": "On restricted Hartree–Fock orbitals, in x2c-TZVPPall, plus MP2's change on going to x2c-QZVPPall with added diffuse functions. Hf to Hg instead have cc-pwCVTZ-PP and cc-pwCVQZ-PP, with core potentials. The valence is correlated, with any shells just under it, and the rest is frozen. It isn't extrapolated to a complete basis.", "thermal_terms": "An ideal gas at 1 bar, of rigid rotors with PBE0-D3(BJ)'s unscaled harmonic vibrations. The entropy of modes under about 100 cm⁻¹ is damped by Grimme's formula. Only one conformer counts, so entropies and free energies of floppy molecules are rough. All the methods share these terms, and the spin–orbit shift.", "charges_and_bond_orders": "Intrinsic charges and spin populations come from the DFT code's own form of intrinsic atomic orbitals, and bond orders are Wiberg–Mayer indices in similar orbitals.", "spin_orbit_coupling": "Its shift is that of self-consistent two-component PBE0, in a triple-zeta basis with spin–orbit core potentials on heavy atoms. A light degenerate radical has its first-order lowering instead, and a free F, Cl or Br atom has its hydride's shift plus that lowering (an atom's from the DFT code's built-in PBE atom)."}, "check_against_measurements": "On 25 measured binding enthalpies of neutral ligands (mostly CO on transition metals, and amines and ethers on group 13), ωB97M-V is off by a mean of 13 kJ/mol (12%), and misses the marks that were set beforehand. Its changes between like molecules are 52% off, and 23 of the 27 clear ones have the right sign. The other methods' mean errors are PBE0-D3(BJ) 14% (a miss), r²SCAN-D4 17% (a miss), ωB97M(2) 27% (a miss), CCSD(T) 9.9% on 18. CCSD(T)'s leaves out 2 cases with a free Cu atom or opposed spins, withheld by a rule made after this check showed that such values can be far off.", "check_of_the_search": "Of 139 random reactions that were searched again, with 2.5 times the effort and other random starts, 0 of 263 species and 2 of 32 saddles came out over 4 kJ/mol lower. The largest fall in a barrier was 41 kJ/mol (13%). The reaction enthalpies moved by a mean of 0.1 kJ/mol (0.04%). That leaves out 1 whose repeat hadn't ended.", "products_less_reactants": {"enthalpy_at_298_K_kJ_per_mol": {"ωB97M-V": 108.3, "PBE0-D3(BJ)": 108.5, "r²SCAN-D4": 108.3, "ωB97M(2)": 120.0, "CCSD(T)": 110.4}, "agreement": "The 5 values agree on its sign. They span 12 kJ/mol, or 11% of ωB97M-V's.", "its_parts_kJ_per_mol": {"ωB97M-V electronic energy": 113.2, "spin–orbit shift": 0.0, "PBE0-D3(BJ) zero-point energy": -6.0, "heating to 298 K": 1.1}, "PBE0-D3(BJ)_entropy_at_298_K_J_per_mol_K": 176, "ωB97M-V_Gibbs_energy_at_1_bar_kJ_per_mol": {"298 K": 56, "500 K": 19, "700 K": -17}, "D3(BJ)_dispersion's_part_of_PBE0's_value_kJ_per_mol": 19.1}, "the_broken_bond_in_PBE0-D3(BJ)": {"ligand": "C2Me2", "binds": "by 2 of its 2 possible donor atoms", "distances_Å": {"Ru–C": [2.195, 2.195]}, "sum_of_those_bonds'_orders": 0.78, "ligand's_intrinsic_charge_e": -0.24, "ligand's_Bader_charge_e": -0.16, "electronic_energy_to_part_the_unrelaxed_fragments_kJ_per_mol": 252, "their_relaxation_afterwards_kJ_per_mol": {"the rest": -59, "the ligand": -80}}, "ceilings_on_the_rate": {"method": "A rough ceiling, as no path was searched: the equilibrium constant, times the rate at which the two products would rejoin if every collision of hard spheres 5 Å across did so, and at most kT/h. A barrier to rejoining, a change of spin or the need to line up makes the real rate lower, perhaps by powers of ten. It's the forward rate alone, in the high-pressure limit, so a small molecule at a reactor's pressure can be far slower, and a surface far faster. The rates aren't checked against measurements, and an error of 10 kJ/mol changes one 8-fold at 300 °C. The methods share their entropies, whose error can be tenfold too, and isn't in the spread.", "200 °C": {"log10_of_the_rate_per_s": {"ωB97M-V": 7.1, "PBE0-D3(BJ)": 7.1, "r²SCAN-D4": 7.1, "ωB97M(2)": 5.8, "CCSD(T)": 6.9}, "spread_across_methods_in_powers_of_ten": 1.3, "in_ωB97M-V": {"set_by": "the products' parting", "ΔH_kJ_per_mol": 106, "log10_of_the_prefactor_of_exp(−ΔH/RT)_per_s": 18.8}}, "300 °C": {"log10_of_the_rate_per_s": {"ωB97M-V": 9.2, "PBE0-D3(BJ)": 9.2, "r²SCAN-D4": 9.2, "ωB97M(2)": 8.1, "CCSD(T)": 9.0}, "spread_across_methods_in_powers_of_ten": 1.1, "in_ωB97M-V": {"set_by": "the products' parting", "ΔH_kJ_per_mol": 105, "log10_of_the_prefactor_of_exp(−ΔH/RT)_per_s": 18.7}}, "400 °C": {"log10_of_the_rate_per_s": {"ωB97M-V": 10.6, "PBE0-D3(BJ)": 10.6, "r²SCAN-D4": 10.6, "ωB97M(2)": 9.7, "CCSD(T)": 10.5}, "spread_across_methods_in_powers_of_ten": 0.9, "in_ωB97M-V": {"set_by": "the products' parting", "ΔH_kJ_per_mol": 103, "log10_of_the_prefactor_of_exp(−ΔH/RT)_per_s": 18.6}}}, "species": [{"species": "Ru(C2Me2)(CO)4", "name": "(2-butyne)tetracarbonylruthenium", "formula": "C8H6O4Ru", "spin": "singlet", "spins_tried": ["singlet", "triplet"], "starts_relaxed": {"by the learned potential": 30, "by DFT, until clearly higher": 2}, "in_PBE0-D3(BJ)": {"bonds_to_the_centre": [{"ligand": "C2Me2", "count": 1, "binds": "by 2 of its 2 possible donor atoms", "distances_Å": {"Ru–C": [2.195, 2.195]}, "sum_of_those_bonds'_orders": 0.78, "ligand's_intrinsic_charge_e": -0.24}, {"ligand": "CO", "count": 4, "distances_Å": {"Ru–C": 1.928}, "bond_order": 0.82, "relaxed_force_constant_N_per_m": 251, "ligand's_intrinsic_charge_e": -0.12}], "angles_degrees": {"C–Ru–C": [93, 106, 170], "C–Ru–C2Me2": [85, 127]}, "centre's_charge_e": {"intrinsic": 0.57, "Bader": 0.76}, "dipole_moment_D": 2.3, "highest_filled_level_eV": -6.57, "orbital_gap_eV": 5.39, "zero_point_energy_kJ_per_mol": 313.5, "entropy_at_298_K_J_per_mol_K": 520, "strongest_harmonic_infrared_bands_[cm⁻¹,km/mol]": [[620, 200], [1041, 77], [2093, 1125], [2119, 1986], [2196, 111]], "atoms_Å": "Ru 0.000 0.000 0.000; C 0.858 -2.314 2.332; C 0.091 -1.153 1.866; C -0.766 -0.244 2.043; C -1.757 0.453 2.871; H 0.590 -2.573 3.360; H 0.675 -3.183 1.697; H 1.931 -2.112 2.295; H -2.742 0.434 2.399; H -1.487 1.503 3.001; H -1.837 -0.009 3.858; C 1.230 -0.737 -1.289; O 1.958 -1.180 -2.045; C -1.417 -1.222 -0.500; O -2.252 -1.954 -0.733; C 1.361 1.113 0.814; O 2.143 1.741 1.343; C -0.855 1.500 -0.858; O -1.363 2.388 -1.359"}}, {"species": "Ru(CO)4", "name": "tetracarbonylruthenium", "formula": "C4O4Ru", "spin": "singlet", "spins_tried": ["singlet", "triplet"], "starts_relaxed": {"by the learned potential": 22, "by DFT, until clearly higher": 2}, "in_PBE0-D3(BJ)": {"bonds_to_the_centre": [{"ligand": "CO", "count": 2, "distances_Å": {"Ru–C": 1.939}, "bond_order": 0.83, "relaxed_force_constant_N_per_m": 220, "ligand's_intrinsic_charge_e": -0.02}, {"ligand": "CO", "count": 2, "distances_Å": {"Ru–C": 1.909}, "bond_order": 0.94, "relaxed_force_constant_N_per_m": 242, "ligand's_intrinsic_charge_e": -0.09}], "angles_degrees": {"C–Ru–C": [92, 141, 168]}, "centre's_charge_e": {"intrinsic": 0.21, "Bader": 0.61}, "dipole_moment_D": 0.98, "highest_filled_level_eV": -6.85, "orbital_gap_eV": 3.72, "zero_point_energy_kJ_per_mol": 86.2, "entropy_at_298_K_J_per_mol_K": 409, "strongest_harmonic_infrared_bands_[cm⁻¹,km/mol]": [[395, 57], [592, 73], [613, 57], [2081, 1860], [2114, 2172]], "atoms_Å": "Ru 0.000 0.000 0.000; C -1.089 0.712 1.438; O -1.777 1.059 2.270; C 1.419 -0.431 1.202; O 2.346 -0.505 1.862; C -0.561 1.379 -1.195; O -0.722 2.298 -1.850; C 0.827 -1.002 -1.440; O 1.247 -1.646 -2.273"}}, {"species": "butyne", "name": "2-butyne", "formula": "C4H6", "smiles": "CC#CC", "spin": "singlet"}], "run_times": ["search over shapes, conformers and spins, with the learned potential OrbMol-v2, 3 runs (9 to 19 atoms): 20 to 202 s each on 4 vCPUs (AMD EPYC).", "PBE0-D3(BJ) relaxations and vibrations, in the DFT code (19 atoms): 445 s on 8 vCPUs (AMD EPYC).", "single points in four functionals, with PBE0's charges and bond orders, in the DFT code (19 atoms): 183 s on 8 vCPUs (AMD EPYC).", "PBE0-D3(BJ) relaxations and vibrations, in the DFT code, 2 runs (9 to 10 atoms): 13 to 430 s each on 4 vCPUs (AMD EPYC).", "single points in four functionals, with PBE0's charges and bond orders, in the DFT code, 3 runs (9 to 10 atoms): 22 to 379 s each on 4 vCPUs (AMD EPYC, Intel Xeon).", "PBE0-D3(BJ) relaxation along soft imaginary modes, and vibrations, in the DFT code, 2 runs (9 to 10 atoms): 73 to 1,158 s each on 4 vCPUs (Intel Xeon).", "PBE0 single points without and with spin–orbit coupling, in the DFT code (19 atoms): 17 s on 8 vCPUs (AMD EPYC).", "CCSD(T) in a triple-zeta basis, and MP2 in a quadruple-zeta one, in the DFT code (19 atoms): 38 s on one H200.", "PBE0 single points without and with spin–orbit coupling, in the DFT code, 2 runs (9 to 10 atoms): 4 to 28 s each on 4 vCPUs (AMD EPYC, Intel Xeon).", "CCSD(T) in a triple-zeta basis, and MP2 in a quadruple-zeta one, in the DFT code (9 atoms): 117 s on 16 vCPUs (AMD EPYC).", "CCSD(T) in a triple-zeta basis, and MP2 in a quadruple-zeta one, in the DFT code (10 atoms): 13 s on 8 vCPUs (AMD EPYC).", "PBE0-D3(BJ) single points of the two unrelaxed fragments, in the DFT code (9 atoms): 25 s on 8 vCPUs (AMD EPYC)."]}